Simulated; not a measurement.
{"material": "amorphous La₀.₆Al₀.₄O₁.₅ on monolayer MoS₂", "family": "amorphous insulators on monolayer channels", "design": {"channel": "MoS2", "host": "La", "guest": "Al", "share": 0.4, "nitrogen": 0}, "what": "one cell of amorphous La₀.₆Al₀.₄O₁.₅", "formula": "Al16La24O60", "method": "Quenched from the melt with the learned potential PET-MAD, which also gave the vibrations, and relaxed with its cell in r²SCAN (our DFT code). The gap with vibrations is from one snapshot, so its difference from the gap at rest is noisy. A gap is at Γ. It passes over one filled level for every 20 anions, and up to as many empty ones that are spread over fewer than ten atoms. The optical permittivity is from r²SCAN in VASP.", "check_against_measurements": {"summary": "This method failed its check, against 20 barriers for holes by photoemission on MoS₂ and WS₂ of one or more layers. A change of insulator was 1.31 eV off (root mean square), where 0.5 was allowed and predicting no change gives 1.28. The values were 1.0 eV off, and the worst, one each of TiO₂ and ZnO, 2.5 eV. Three changes of channel on silica were 0.95 eV off, against 0.57. Six conduction edges by internal photoemission were from 0.4 eV too low to 1.4 eV too high. These figures are from before hydrogen was tethered to the anions in the melt. The channel's gap, which the barrier for electrons subtracts, is unchecked, as are the density, the permittivity and the bonds.", "properties": {}}, "caveats": ["By our own rule, a cell is partly crystallised if its cations' strongest Bragg peak is over half a perfect crystal's. Glassy ones have 0.15 to 0.4 of it, and some lie between.", "The hybrid's gaps of these glasses can miss those of real films by about 2 eV either way. Silica's is 9.9 eV against a measured 8.9 (Afanas'ev and Stesmans, 2000)."], "quench_ps": 13.8, "partly_crystallised": false, "density_g_cm3": 5.248, "optical_permittivity_zz": 3.681, "gap_ev": {"r2scan": 4.216, "hse06": 5.245, "dielectric_dependent_pbe0": 6.177, "dielectric_dependent_pbe0_with_vibrations": 5.999}, "cations": {"Al": {"anions_around": 4.125, "median_bond_angstrom": 1.768}, "La": {"anions_around": 7.167, "median_bond_angstrom": 2.498}}, "largest_force_left_ev_angstrom": 0.047, "structure_from_learned_potential": {"lattice_angstrom": [[11.4, 0.0, 0.0], [0.0, 11.4, 0.0], [0.0, 0.0, 11.4]], "sites_fractional": [["O", 0.9164, 0.5256, 0.9456], ["Al", 0.1994, 0.2751, 0.4636], ["La", 0.6336, 0.7696, 0.3878], ["Al", 0.8728, 0.8718, 0.6447], ["O", 0.2619, 0.8196, 0.5794], ["O", 0.8937, 0.9881, 0.537], ["O", 0.7675, 0.7825, 0.5771], ["Al", 0.3706, 0.1466, 0.6316], ["Al", 0.9168, 0.9417, 0.388], ["La", 0.258, 0.2028, 0.1253], ["O", 0.6217, 0.8097, 0.172], ["O", 0.2443, 0.312, 0.3244], ["Al", 0.156, 0.0482, 0.3232], ["La", 0.6659, 0.0322, 0.6032], ["O", 0.2795, 0.116, 0.7516], ["O", 0.449, 0.2913, 0.1918], ["O", 0.0158, 0.7313, 0.8957], ["O", 0.3837, 0.0529, 0.0516], ["La", 0.4255, 0.533, 0.4207], ["O", 0.0941, 0.3767, 0.5211], ["La", 0.4257, 0.9094, 0.1956], ["Al", 0.7087, 0.105, 0.3161], ["O", 0.5847, 0.4768, 0.7662], ["O", 0.4419, 0.7384, 0.051], ["O", 0.5152, 0.5108, 0.0466], ["La", 0.3791, 0.4705, 0.8027], ["O", 0.2309, 0.5616, 0.9002], ["La", 0.7068, 0.4767, 0.9266], ["O", 0.8579, 0.0618, 0.3134], ["Al", 0.1522, 0.197, 0.7838], ["O", 0.6713, 0.0649, 0.9778], ["O", 0.0823, 0.3183, 0.1298], ["La", 0.0976, 0.4085, 0.9496], ["O", 0.571, 0.2858, 0.9763], ["O", 0.5615, 0.6223, 0.5341], ["O", 0.6868, 0.6611, 0.0037], ["O", 0.4167, 0.6782, 0.7985], ["Al", 0.9509, 0.6072, 0.0747], ["O", 0.2657, 0.5379, 0.6312], ["O", 0.7707, 0.6133, 0.3749], ["O", 0.7038, 0.2038, 0.1955], ["La", 0.6063, 0.7071, 0.7089], ["La", 0.0856, 0.8751, 0.0409], ["O", 0.4032, 0.8102, 0.3863], ["La", 0.2928, 0.607, 0.1025], ["O", 0.0948, 0.5613, 0.1041], ["Al", 0.3952, 0.8805, 0.525], ["O", 0.9269, 0.7488, 0.1324], ["O", 0.3544, 0.03, 0.5345], ["Al", 0.5701, 0.6609, 0.1129], ["O", 0.9118, 0.3124, 0.3216], ["O", 0.2285, 0.7994, 0.1818], ["La", 0.1936, 0.7127, 0.7567], ["O", 0.5402, 0.6061, 0.2607], ["O", 0.1001, 0.0615, 0.1817], ["O", 0.7977, 0.945, 0.7576], ["O", 0.0075, 0.64, 0.3743], ["O", 0.5343, 0.8802, 0.8708], ["O", 0.0911, 0.1913, 0.9236], ["Al", 0.4681, 0.3653, 0.0609], ["O", 0.3283, 0.2669, 0.5468], ["O", 0.8428, 0.8217, 0.3394], ["O", 0.0386, 0.1425, 0.6936], ["O", 0.5519, 0.3754, 0.429], ["O", 0.7745, 0.2011, 0.6837], ["La", 0.7434, 0.8651, 0.014], ["La", 0.8819, 0.1182, 0.8466], ["La", 0.9351, 0.1786, 0.1503], ["La", 0.1304, 0.9833, 0.5977], ["O", 0.874, 0.5387, 0.192], ["Al", 0.8837, 0.6817, 0.2802], ["La", 0.7332, 0.4225, 0.315], ["O", 0.8018, 0.6177, 0.7571], ["Al", 0.1407, 0.4515, 0.6492], ["O", 0.5161, 0.1632, 0.6781], ["Al", 0.4138, 0.7899, 0.9066], ["O", 0.9158, 0.9915, 0.0106], ["O", 0.2562, 0.5705, 0.3032], ["Al", 0.6836, 0.2033, 0.0421], ["La", 0.4825, 0.0755, 0.889], ["O", 0.3284, 0.3585, 0.9916], ["La", 0.9113, 0.2259, 0.5113], ["O", 0.0139, 0.8128, 0.6519], ["O", 0.0321, 0.5455, 0.7157], ["O", 0.3061, 0.0611, 0.2938], ["O", 0.5355, 0.8722, 0.5862], ["O", 0.8144, 0.2685, 0.9879], ["O", 0.6994, 0.1804, 0.4525], ["La", 0.6389, 0.3461, 0.6157], ["O", 0.1187, 0.1425, 0.4455], ["O", 0.1799, 0.3472, 0.7571], ["O", 0.2658, 0.8397, 0.9043], ["La", 0.8792, 0.6055, 0.5496], ["La", 0.455, 0.1987, 0.3652], ["Al", 0.9395, 0.6201, 0.8228], ["O", 0.5832, 0.0167, 0.328], ["La", 0.1893, 0.7457, 0.3755], ["O", 0.0754, 0.9285, 0.3862], ["O", 0.8046, 0.4139, 0.5226], ["La", 0.0722, 0.4483, 0.2872]]}, "structure_after_r2scan": {"lattice_angstrom": [[11.323, -0.137, -0.098], [-0.137, 11.531, -0.034], [-0.098, -0.034, 11.454]], "sites_fractional": [["O", 0.9154, 0.5279, 0.9463], ["Al", 0.2049, 0.2784, 0.4702], ["La", 0.6304, 0.7651, 0.3874], ["Al", 0.8728, 0.8735, 0.639], ["O", 0.2608, 0.8226, 0.5775], ["O", 0.8922, 0.9879, 0.5308], ["O", 0.7657, 0.7802, 0.5744], ["Al", 0.3748, 0.1473, 0.6342], ["Al", 0.9149, 0.9405, 0.3832], ["La", 0.2572, 0.1973, 0.1164], ["O", 0.6226, 0.8092, 0.1742], ["O", 0.2558, 0.3248, 0.3373], ["Al", 0.1556, 0.0519, 0.3226], ["La", 0.6681, 0.0345, 0.6011], ["O", 0.2838, 0.1196, 0.7537], ["O", 0.4477, 0.2915, 0.1894], ["O", 0.0197, 0.7335, 0.8888], ["O", 0.379, 0.0493, 0.0476], ["La", 0.4213, 0.5238, 0.4175], ["O", 0.0949, 0.3728, 0.5252], ["La", 0.4244, 0.9121, 0.1954], ["Al", 0.7075, 0.1071, 0.3121], ["O", 0.5825, 0.474, 0.7652], ["O", 0.4409, 0.7392, 0.0493], ["O", 0.5129, 0.5114, 0.0463], ["La", 0.3762, 0.4718, 0.8057], ["O", 0.2308, 0.5612, 0.9067], ["La", 0.7017, 0.482, 0.9297], ["O", 0.852, 0.054, 0.3051], ["Al", 0.1559, 0.1966, 0.7871], ["O", 0.6693, 0.0673, 0.9821], ["O", 0.0872, 0.3168, 0.1335], ["La", 0.0955, 0.4073, 0.9526], ["O", 0.5759, 0.292, 0.9793], ["O", 0.5538, 0.6255, 0.5318], ["O", 0.6838, 0.6637, 0.0053], ["O", 0.4173, 0.6782, 0.7983], ["Al", 0.95, 0.6014, 0.0803], ["O", 0.262, 0.5377, 0.6365], ["O", 0.7655, 0.6093, 0.3731], ["O", 0.7058, 0.2084, 0.1949], ["La", 0.6047, 0.709, 0.7058], ["La", 0.0864, 0.8715, 0.0365], ["O", 0.3997, 0.8202, 0.3841], ["La", 0.2939, 0.6082, 0.1073], ["O", 0.0937, 0.5552, 0.1086], ["Al", 0.3945, 0.8853, 0.5237], ["O", 0.9323, 0.7424, 0.1354], ["O", 0.3554, 0.0331, 0.5351], ["Al", 0.5672, 0.6637, 0.1131], ["O", 0.9153, 0.3081, 0.324], ["O", 0.2276, 0.7992, 0.1787], ["La", 0.1944, 0.7124, 0.7529], ["O", 0.5237, 0.612, 0.2573], ["O", 0.0978, 0.0623, 0.1812], ["O", 0.7976, 0.9474, 0.7492], ["O", 0.0063, 0.6348, 0.3767], ["O", 0.5385, 0.879, 0.8748], ["O", 0.0975, 0.1896, 0.9267], ["Al", 0.4677, 0.3651, 0.0598], ["O", 0.3348, 0.2689, 0.5552], ["O", 0.8448, 0.8148, 0.3407], ["O", 0.0414, 0.1369, 0.6964], ["O", 0.5553, 0.374, 0.4311], ["O", 0.7808, 0.2029, 0.6829], ["La", 0.7388, 0.8675, 0.0159], ["La", 0.8842, 0.1162, 0.8462], ["La", 0.9357, 0.1782, 0.1518], ["La", 0.1309, 0.9846, 0.5951], ["O", 0.8684, 0.5343, 0.1922], ["Al", 0.8819, 0.6764, 0.2816], ["La", 0.7371, 0.4139, 0.3193], ["O", 0.7994, 0.6186, 0.7574], ["Al", 0.1358, 0.4505, 0.6535], ["O", 0.5223, 0.1605, 0.6811], ["Al", 0.4151, 0.7884, 0.9058], ["O", 0.9158, 0.986, 0.0058], ["O", 0.2532, 0.5759, 0.3081], ["Al", 0.6865, 0.2068, 0.0409], ["La", 0.4815, 0.0696, 0.888], ["O", 0.3283, 0.3529, 0.9865], ["La", 0.9147, 0.2272, 0.5151], ["O", 0.0137, 0.8154, 0.6457], ["O", 0.0286, 0.5441, 0.7169], ["O", 0.3054, 0.0649, 0.2905], ["O", 0.5359, 0.8752, 0.5858], ["O", 0.8216, 0.2643, 0.9869], ["O", 0.7025, 0.1811, 0.4488], ["La", 0.6417, 0.3444, 0.6185], ["O", 0.123, 0.1463, 0.4439], ["O", 0.174, 0.3472, 0.7604], ["O", 0.2692, 0.8404, 0.8987], ["La", 0.8774, 0.6087, 0.5494], ["La", 0.454, 0.2001, 0.3642], ["Al", 0.9387, 0.6193, 0.8236], ["O", 0.5775, 0.0229, 0.3214], ["La", 0.1865, 0.7497, 0.3729], ["O", 0.075, 0.9321, 0.3838], ["O", 0.8088, 0.4137, 0.524], ["La", 0.0777, 0.4458, 0.2918]]}, "run_times": ["r²SCAN and HSE06 on the channel in our DFT code, 2 runs (3 to 12 atoms): 8 to 30 s each on 16 vCPUs (AMD EPYC, Intel Xeon).", "melt, quench and vibrations of the glass with PET-MAD, 6 runs (100 atoms): 806 to 864 s each on 4 vCPUs (Intel Xeon).", "r²SCAN relaxation of the glass in our DFT code, 6 runs (100 atoms): 93 to 363 s each on 16 vCPUs (AMD EPYC, Intel Xeon).", "levels of the glass in our DFT code, once with HSE06 and twice with dielectric-dependent PBE0, 6 runs (100 atoms): 216 to 385 s each on 16 vCPUs (AMD EPYC).", "melt and quench of the film with PET-MAD, 16 runs (122 atoms): 1,519 to 2,433 s each on 4 vCPUs (AMD EPYC).", "relaxation of the sheet on the film with PET-MAD and D3, 16 runs (158 atoms): 473 to 673 s each on 4 vCPUs (AMD EPYC).", "r²SCAN+rVV10 relaxation of the stack in our DFT code, 16 runs (158 atoms): 81 to 330 s each on 16 vCPUs (AMD EPYC, Intel Xeon)."]}